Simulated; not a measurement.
{"formula": "Na2ZnV2O7", "space_group": "P-42_1m", "property": "spin–orbit splittings at the band edges", "method": {"name": "r²SCAN with spin–orbit coupling", "program": "dft", "known_error": "In our tests on 11 semiconductors with no atom heavier than tellurium, r²SCAN's split-off energies were typically 5% under the measured ones (in Carrier and Wei, arXiv:cond-mat/0403409), while its gaps are usually too narrow, and its spin splittings have had only one test against measurement (Sakano et al., arXiv:1205.3005)."}, "notes": ["The bands, and so the gap, were made self-consistent with spin–orbit coupling, with no atom moved.", "Coordinates of k are in the reciprocal axes of the conventional cell.", "The remaining notes are on the crystal's structure and ground state.", "In a chromate or an alkali metal's vanadate, the gap in r²SCAN can be too wide, as four were by 15 to 23% in our tests."], "values": {"r²SCAN_gap_without_the_coupling_eV": 3.58, "r²SCAN_gap_with_the_coupling_eV": 3.58, "valence_top_at": "Z", "conduction_bottom_at": "near k = (0.17, 0.17, 0.5)", "valence_spin_splitting_meV": 0, "valence_spin_splitting_coefficient_α_eV_Å": "under 0.05", "conduction_spin_splitting_meV": 1}, "structure": {"cell": {"a": 8.248, "c": 5.062}, "sites": [["Na", "4e", 0.1639, 0.6639, 0.4915], ["Zn", "2a", 0, 0, 0], ["V", "4e", 0.3548, 0.8548, 0.0776], ["O", "2c", 0, 0.5, 0.7975], ["O", "4e", 0.3526, 0.8526, 0.7527], ["O", "8f", 0.0954, 0.171, 0.7924]], "relaxed_in": "r²SCAN", "starting_structure": "a calculated one from the Materials Project"}, "ground_state": {"method": "r²SCAN", "program": "dft", "energy_above_hull_meV_per_atom": 12, "magnetic_order": "none"}, "notes_on_the_results": {"notes": ["Without the coupling, neither edge is a threefold level that lies clear of the other bands, so no split-off energy is given.", "Spins at the valence edge: the band's two branches lie within 1 meV of each other. Near Z they have no splitting that is linear in k, or one with a coefficient under 0.05 eV Å. The fit gives about 0.007, which is too small to be resolved here.", "Spins at the conduction edge: the band's two branches lie within 1 meV of each other. The edge lies 0.180 Å⁻¹ from Z, where time reversal makes them meet, and 9.7 meV lower than the band there. That is more than the splitting, so the edge has been moved by something else, and no linear coefficient describes it."]}, "run_times": {"this_property": ["r²SCAN+SOC single point with band energies (24 atoms, 24 k-points, with a search for the band edges over many further k-points): 80 s on 16 vCPUs (AMD EPYC)."]}}